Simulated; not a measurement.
{"formula": "SrTa2O6", "space_group": "Pnma", "property": "the gap and the moments in a hybrid functional", "method": {"name": "a hybrid functional, starting from the crystal as relaxed in r²SCAN", "program": "dft", "settings": {"hybrid": "r2SCAN0"}, "run_in": "r²SCAN0", "as_run": ["The DFT code calculated the crystal as relaxed in r²SCAN, with no atom moved, in r²SCAN0, which has 25% exact exchange at every range, with the rest of exchange and correlation from r²SCAN."], "in_general": "Bands and any moments are made self-consistent in the hybrid from the ground state's magnetic order, with atoms held and without spin–orbit coupling. The less a crystal screens, the more exact exchange it needs. In our tests against 125 nonmagnetic solids' measured gaps, HSE06 was mostly nearer where PBE0 gave under 5 eV, which averaged 0.5 too wide. PBE0 was nearer above. Beyond 6.5 eV both fell short. The DFT code gives the levels and the moments, and our own scripts find the band edges among them."}, "notes": ["The DFT code calculated the crystal as relaxed in r²SCAN, with no atom moved, in r²SCAN0, which has 25% exact exchange at every range, with the rest of exchange and correlation from r²SCAN."], "values": {"band_gap_by_r²SCAN0_in_eV": 5.95}, "structure": {"cell": {"a": 11.044, "b": 7.638, "c": 5.625}, "sites": [["Sr", "4c", 0.0394, 0.25, 0.0378], ["Ta", "8d", 0.1426, 0.5043, 0.5354], ["O", "4c", 0.1461, 0.25, 0.4695], ["O", "4c", 0.3702, 0.25, 0.1384], ["O", "8d", 0.0242, 0.5337, 0.2819], ["O", "8d", 0.2134, 0.0489, 0.859]], "relaxed_in": "r²SCAN", "starting_structure": "a measured one from the Crystallography Open Database"}, "notes_on_the_results": {"notes": ["Band gap (r²SCAN0): 5.95 eV, direct, at Γ. r²SCAN's own gap is 3.83 eV, and direct."]}, "run_times": {"this_calculation": ["r²SCAN0 single point with band energies (36 atoms, 18 k-points, bands at 6 k-points): 86 s on 16 vCPUs (Intel Xeon)."]}}